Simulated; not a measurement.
{"series": "exchange with a surface group, as the crystal changes (reaction: SiH₄(g) + Cl* → H* + SiH₃Cl(g); face: (110); cover of the other sites: Cl)", "what_changes": "the crystal", "about": "These values are gathered from the members' own records, and the series may have further members that aren't given here. A pair of members is compared in the methods that have both. The methods disagree on it if two put it in opposite orders, each by more than any stated margin, and it's otherwise too close to tell if one is within that margin. Signs are counted likewise. A percentage is null where the mean size is within the margin. Agreement between methods doesn't show that they're right.", "quantities": [{"quantity": "the barrier from the lowest earlier minimum on the surface to the saddle, in eV", "methods_and_checks": ["Plane-wave PAW DFT on slabs in the DFT code, with no zero-point terms. A learned potential proposed the structures, r²SCAN+rVV10 converged them, and any other method is a single point on those. This sort of step hasn't been checked against measurements. Where 17 of our saddles' energies from the gas were set against experiments, mostly for small molecules on silicon and metals, r²SCAN+rVV10 was off by 0.38 eV on average (70% of their mean size), and too low in 16. On the same structures the error was 0.30 eV (55%) in rev-vdW-DF2, 0.28 eV (51%) in RPBE. RPBE has no dispersion term, so can put a state that dispersion binds, as it does a large adsorbed molecule, far too high. The methods' agreement is therefore also counted without it. A value “on a cluster” is a hybrid's on the slab, corrected to the named method on a cluster that is cut from it, and so isn't independent of that hybrid's."], "members": [{"member": "Ge, at a surface Ge atom", "r²SCAN+rVV10": 1.84, "CCSD(T) on a cluster": 2.07, "HSE06-D3(BJ)": 1.83, "rev-vdW-DF2": 1.72, "RPBE": 2.3, "ωB97M-V": 2.01}, {"member": "Si, at a surface Si atom", "r²SCAN+rVV10": 2.31, "CCSD(T) on a cluster": 2.44, "HSE06-D3(BJ)": 2.23, "rev-vdW-DF2": 2.2, "RPBE": 2.83, "ωB97M-V": 2.38}], "agreement": {"margin": 0.03, "all methods but CCSD(T) on a cluster and RPBE": {"on_each_member's_sign": {"agree": 2, "disagree": 0}, "on_each_pair's_order": {"agree": 1, "disagree": 0}}, "all methods": {"on_each_member's_sign": {"agree": 2, "disagree": 0}, "on_each_pair's_order": {"agree": 1, "disagree": 0}}, "HSE06-D3(BJ) against r²SCAN+rVV10": {"on_each_member's_sign": {"agree": 2, "disagree": 0}, "on_each_pair's_order": {"agree": 1, "disagree": 0}, "mean_difference": -0.045, "mean_absolute_difference_as_percent_of_the_mean_size": 2.2, "mean_absolute_difference_in_changes_between_members_as_percent_of_their_mean_size": 14.9}, "rev-vdW-DF2 against r²SCAN+rVV10": {"on_each_member's_sign": {"agree": 2, "disagree": 0}, "on_each_pair's_order": {"agree": 1, "disagree": 0}, "mean_difference": -0.115, "mean_absolute_difference_as_percent_of_the_mean_size": 5.5, "mean_absolute_difference_in_changes_between_members_as_percent_of_their_mean_size": 2.1}, "ωB97M-V against r²SCAN+rVV10": {"on_each_member's_sign": {"agree": 2, "disagree": 0}, "on_each_pair's_order": {"agree": 1, "disagree": 0}, "mean_difference": 0.12, "mean_absolute_difference_as_percent_of_the_mean_size": 5.8, "mean_absolute_difference_in_changes_between_members_as_percent_of_their_mean_size": 21.3}, "CCSD(T) on a cluster against r²SCAN+rVV10": {"on_each_member's_sign": {"agree": 2, "disagree": 0}, "on_each_pair's_order": {"agree": 1, "disagree": 0}, "mean_difference": 0.18, "mean_absolute_difference_as_percent_of_the_mean_size": 8.7, "mean_absolute_difference_in_changes_between_members_as_percent_of_their_mean_size": 21.3}, "RPBE against r²SCAN+rVV10": {"on_each_member's_sign": {"agree": 2, "disagree": 0}, "on_each_pair's_order": {"agree": 1, "disagree": 0}, "mean_difference": 0.49, "mean_absolute_difference_as_percent_of_the_mean_size": 23.6, "mean_absolute_difference_in_changes_between_members_as_percent_of_their_mean_size": 12.8}}}, {"quantity": "the largest rise on the whole way from the reactants to the products, any desorption included, in eV", "methods_and_checks": ["Plane-wave PAW DFT on slabs in the DFT code, with no zero-point terms. A learned potential proposed the structures, r²SCAN+rVV10 converged them, and any other method is a single point on those. This sort of step hasn't been checked against measurements. Where 17 of our saddles' energies from the gas were set against experiments, mostly for small molecules on silicon and metals, r²SCAN+rVV10 was off by 0.38 eV on average (70% of their mean size), and too low in 16. On the same structures the error was 0.30 eV (55%) in rev-vdW-DF2, 0.28 eV (51%) in RPBE. RPBE has no dispersion term, so can put a state that dispersion binds, as it does a large adsorbed molecule, far too high. The methods' agreement is therefore also counted without it. A value “on a cluster” is a hybrid's on the slab, corrected to the named method on a cluster that is cut from it, and so isn't independent of that hybrid's."], "members": [{"member": "Ge, at a surface Ge atom", "r²SCAN+rVV10": 1.84, "CCSD(T) on a cluster": 2.07, "HSE06-D3(BJ)": 1.83, "rev-vdW-DF2": 1.72, "RPBE": 2.35, "ωB97M-V": 2.01}, {"member": "Si, at a surface Si atom", "r²SCAN+rVV10": 2.31, "CCSD(T) on a cluster": 2.44, "HSE06-D3(BJ)": 2.23, "rev-vdW-DF2": 2.2, "RPBE": 2.92, "ωB97M-V": 2.38}], "agreement": {"margin": 0.03, "all methods but CCSD(T) on a cluster and RPBE": {"on_each_member's_sign": {"agree": 2, "disagree": 0}, "on_each_pair's_order": {"agree": 1, "disagree": 0}}, "all methods": {"on_each_member's_sign": {"agree": 2, "disagree": 0}, "on_each_pair's_order": {"agree": 1, "disagree": 0}}, "HSE06-D3(BJ) against r²SCAN+rVV10": {"on_each_member's_sign": {"agree": 2, "disagree": 0}, "on_each_pair's_order": {"agree": 1, "disagree": 0}, "mean_difference": -0.045, "mean_absolute_difference_as_percent_of_the_mean_size": 2.2, "mean_absolute_difference_in_changes_between_members_as_percent_of_their_mean_size": 14.9}, "rev-vdW-DF2 against r²SCAN+rVV10": {"on_each_member's_sign": {"agree": 2, "disagree": 0}, "on_each_pair's_order": {"agree": 1, "disagree": 0}, "mean_difference": -0.115, "mean_absolute_difference_as_percent_of_the_mean_size": 5.5, "mean_absolute_difference_in_changes_between_members_as_percent_of_their_mean_size": 2.1}, "ωB97M-V against r²SCAN+rVV10": {"on_each_member's_sign": {"agree": 2, "disagree": 0}, "on_each_pair's_order": {"agree": 1, "disagree": 0}, "mean_difference": 0.12, "mean_absolute_difference_as_percent_of_the_mean_size": 5.8, "mean_absolute_difference_in_changes_between_members_as_percent_of_their_mean_size": 21.3}, "CCSD(T) on a cluster against r²SCAN+rVV10": {"on_each_member's_sign": {"agree": 2, "disagree": 0}, "on_each_pair's_order": {"agree": 1, "disagree": 0}, "mean_difference": 0.18, "mean_absolute_difference_as_percent_of_the_mean_size": 8.7, "mean_absolute_difference_in_changes_between_members_as_percent_of_their_mean_size": 21.3}, "RPBE against r²SCAN+rVV10": {"on_each_member's_sign": {"agree": 2, "disagree": 0}, "on_each_pair's_order": {"agree": 1, "disagree": 0}, "mean_difference": 0.56, "mean_absolute_difference_as_percent_of_the_mean_size": 27.0, "mean_absolute_difference_in_changes_between_members_as_percent_of_their_mean_size": 21.3}}}, {"quantity": "the saddle's energy from the gas, in eV", "methods_and_checks": ["Plane-wave PAW DFT on slabs in the DFT code, with no zero-point terms. A learned potential proposed the structures, r²SCAN+rVV10 converged them, and any other method is a single point on those. This sort of step hasn't been checked against measurements. Where 17 of our saddles' energies from the gas were set against experiments, mostly for small molecules on silicon and metals, r²SCAN+rVV10 was off by 0.38 eV on average (70% of their mean size), and too low in 16. On the same structures the error was 0.30 eV (55%) in rev-vdW-DF2, 0.28 eV (51%) in RPBE. RPBE has no dispersion term, so can put a state that dispersion binds, as it does a large adsorbed molecule, far too high. The methods' agreement is therefore also counted without it. A value “on a cluster” is a hybrid's on the slab, corrected to the named method on a cluster that is cut from it, and so isn't independent of that hybrid's."], "members": [{"member": "Ge, at a surface Ge atom", "r²SCAN+rVV10": 1.64, "CCSD(T) on a cluster": 1.87, "HSE06-D3(BJ)": 1.66, "rev-vdW-DF2": 1.45, "RPBE": 2.35, "ωB97M-V": 1.81}, {"member": "Si, at a surface Si atom", "r²SCAN+rVV10": 2.15, "CCSD(T) on a cluster": 2.25, "HSE06-D3(BJ)": 2.03, "rev-vdW-DF2": 2.03, "RPBE": 2.92, "ωB97M-V": 2.19}], "agreement": {"margin": 0.03, "all methods but CCSD(T) on a cluster and RPBE": {"on_each_member's_sign": {"agree": 2, "disagree": 0}, "on_each_pair's_order": {"agree": 1, "disagree": 0}}, "all methods": {"on_each_member's_sign": {"agree": 2, "disagree": 0}, "on_each_pair's_order": {"agree": 1, "disagree": 0}}, "HSE06-D3(BJ) against r²SCAN+rVV10": {"on_each_member's_sign": {"agree": 2, "disagree": 0}, "on_each_pair's_order": {"agree": 1, "disagree": 0}, "mean_difference": -0.05, "mean_absolute_difference_as_percent_of_the_mean_size": 3.7, "mean_absolute_difference_in_changes_between_members_as_percent_of_their_mean_size": 27.5}, "rev-vdW-DF2 against r²SCAN+rVV10": {"on_each_member's_sign": {"agree": 2, "disagree": 0}, "on_each_pair's_order": {"agree": 1, "disagree": 0}, "mean_difference": -0.155, "mean_absolute_difference_as_percent_of_the_mean_size": 8.2, "mean_absolute_difference_in_changes_between_members_as_percent_of_their_mean_size": 13.7}, "ωB97M-V against r²SCAN+rVV10": {"on_each_member's_sign": {"agree": 2, "disagree": 0}, "on_each_pair's_order": {"agree": 1, "disagree": 0}, "mean_difference": 0.105, "mean_absolute_difference_as_percent_of_the_mean_size": 5.5, "mean_absolute_difference_in_changes_between_members_as_percent_of_their_mean_size": 25.5}, "CCSD(T) on a cluster against r²SCAN+rVV10": {"on_each_member's_sign": {"agree": 2, "disagree": 0}, "on_each_pair's_order": {"agree": 1, "disagree": 0}, "mean_difference": 0.165, "mean_absolute_difference_as_percent_of_the_mean_size": 8.7, "mean_absolute_difference_in_changes_between_members_as_percent_of_their_mean_size": 25.5}, "RPBE against r²SCAN+rVV10": {"on_each_member's_sign": {"agree": 2, "disagree": 0}, "on_each_pair's_order": {"agree": 1, "disagree": 0}, "mean_difference": 0.74, "mean_absolute_difference_as_percent_of_the_mean_size": 39.1, "mean_absolute_difference_in_changes_between_members_as_percent_of_their_mean_size": 11.8}}}, {"quantity": "the adsorption energy, in eV", "methods_and_checks": ["Plane-wave PAW DFT on slabs in the DFT code, with no zero-point terms. A learned potential proposed the structures, r²SCAN+rVV10 converged them, and any other method is a single point on those. This sort of step hasn't been checked against measurements. Where 17 of our saddles' energies from the gas were set against experiments, mostly for small molecules on silicon and metals, r²SCAN+rVV10 was off by 0.38 eV on average (70% of their mean size), and too low in 16. On the same structures the error was 0.30 eV (55%) in rev-vdW-DF2, 0.28 eV (51%) in RPBE. RPBE has no dispersion term, so can put a state that dispersion binds, as it does a large adsorbed molecule, far too high. The methods' agreement is therefore also counted without it. A value “on a cluster” is a hybrid's on the slab, corrected to the named method on a cluster that is cut from it, and so isn't independent of that hybrid's."], "members": [{"member": "Ge, at a surface Ge atom", "r²SCAN+rVV10": -0.2, "CCSD(T) on a cluster": -0.2, "HSE06-D3(BJ)": -0.17, "rev-vdW-DF2": -0.27, "RPBE": 0.05, "ωB97M-V": -0.2}, {"member": "Si, at a surface Si atom", "r²SCAN+rVV10": -0.16, "CCSD(T) on a cluster": -0.19, "HSE06-D3(BJ)": -0.21, "rev-vdW-DF2": -0.16, "RPBE": 0.09, "ωB97M-V": -0.19}], "agreement": {"margin": 0.03, "all methods but CCSD(T) on a cluster and RPBE": {"on_each_member's_sign": {"agree": 2, "disagree": 0}, "on_each_pair's_order": {"agree": 0, "disagree": 1}}, "all methods": {"on_each_member's_sign": {"agree": 0, "disagree": 2}, "on_each_pair's_order": {"agree": 0, "disagree": 1}}, "HSE06-D3(BJ) against r²SCAN+rVV10": {"on_each_member's_sign": {"agree": 2, "disagree": 0}, "on_each_pair's_order": {"agree": 0, "disagree": 1}, "mean_difference": -0.01, "mean_absolute_difference_as_percent_of_the_mean_size": 22.2, "mean_absolute_difference_in_changes_between_members_as_percent_of_their_mean_size": 200.0}, "rev-vdW-DF2 against r²SCAN+rVV10": {"on_each_member's_sign": {"agree": 2, "disagree": 0}, "on_each_pair's_order": {"agree": 1, "disagree": 0}, "mean_difference": -0.035, "mean_absolute_difference_as_percent_of_the_mean_size": 19.4, "mean_absolute_difference_in_changes_between_members_as_percent_of_their_mean_size": 175.0}, "ωB97M-V against r²SCAN+rVV10": {"on_each_member's_sign": {"agree": 2, "disagree": 0}, "on_each_pair's_order": {"agree": 0, "disagree": 0, "too_close_to_tell": 1}, "mean_difference": -0.015, "mean_absolute_difference_as_percent_of_the_mean_size": 8.3, "mean_absolute_difference_in_changes_between_members_as_percent_of_their_mean_size": 75.0}, "CCSD(T) on a cluster against r²SCAN+rVV10": {"on_each_member's_sign": {"agree": 2, "disagree": 0}, "on_each_pair's_order": {"agree": 0, "disagree": 0, "too_close_to_tell": 1}, "mean_difference": -0.015, "mean_absolute_difference_as_percent_of_the_mean_size": 8.3, "mean_absolute_difference_in_changes_between_members_as_percent_of_their_mean_size": 75.0}, "RPBE against r²SCAN+rVV10": {"on_each_member's_sign": {"agree": 0, "disagree": 2}, "on_each_pair's_order": {"agree": 1, "disagree": 0}, "mean_difference": 0.25, "mean_absolute_difference_as_percent_of_the_mean_size": 138.9, "mean_absolute_difference_in_changes_between_members_as_percent_of_their_mean_size": 0.0}}}, {"quantity": "the reaction energy, in eV", "methods_and_checks": ["Plane-wave PAW DFT on slabs in the DFT code, with no zero-point terms. A learned potential proposed the structures, r²SCAN+rVV10 converged them, and any other method is a single point on those. This sort of step hasn't been checked against measurements. Where 17 of our saddles' energies from the gas were set against experiments, mostly for small molecules on silicon and metals, r²SCAN+rVV10 was off by 0.38 eV on average (70% of their mean size), and too low in 16. On the same structures the error was 0.30 eV (55%) in rev-vdW-DF2, 0.28 eV (51%) in RPBE. RPBE has no dispersion term, so can put a state that dispersion binds, as it does a large adsorbed molecule, far too high. The methods' agreement is therefore also counted without it. A value “on a cluster” is a hybrid's on the slab, corrected to the named method on a cluster that is cut from it, and so isn't independent of that hybrid's."], "members": [{"member": "Ge, at a surface Ge atom", "r²SCAN+rVV10": -0.62, "CCSD(T) on a cluster": -0.65, "HSE06-D3(BJ)": -0.57, "rev-vdW-DF2": -0.64, "RPBE": -0.94, "ωB97M-V": -0.63}, {"member": "Si, at a surface Si atom", "r²SCAN+rVV10": -0.46, "CCSD(T) on a cluster": -0.45, "HSE06-D3(BJ)": -0.41, "rev-vdW-DF2": -0.46, "RPBE": -0.83, "ωB97M-V": -0.44}], "agreement": {"margin": 0.03, "all methods but CCSD(T) on a cluster and RPBE": {"on_each_member's_sign": {"agree": 2, "disagree": 0}, "on_each_pair's_order": {"agree": 1, "disagree": 0}}, "all methods": {"on_each_member's_sign": {"agree": 2, "disagree": 0}, "on_each_pair's_order": {"agree": 1, "disagree": 0}}, "HSE06-D3(BJ) against r²SCAN+rVV10": {"on_each_member's_sign": {"agree": 2, "disagree": 0}, "on_each_pair's_order": {"agree": 1, "disagree": 0}, "mean_difference": 0.05, "mean_absolute_difference_as_percent_of_the_mean_size": 9.3, "mean_absolute_difference_in_changes_between_members_as_percent_of_their_mean_size": 0.0}, "rev-vdW-DF2 against r²SCAN+rVV10": {"on_each_member's_sign": {"agree": 2, "disagree": 0}, "on_each_pair's_order": {"agree": 1, "disagree": 0}, "mean_difference": -0.01, "mean_absolute_difference_as_percent_of_the_mean_size": 1.9, "mean_absolute_difference_in_changes_between_members_as_percent_of_their_mean_size": 12.5}, "ωB97M-V against r²SCAN+rVV10": {"on_each_member's_sign": {"agree": 2, "disagree": 0}, "on_each_pair's_order": {"agree": 1, "disagree": 0}, "mean_difference": 0.005, "mean_absolute_difference_as_percent_of_the_mean_size": 2.8, "mean_absolute_difference_in_changes_between_members_as_percent_of_their_mean_size": 18.8}, "CCSD(T) on a cluster against r²SCAN+rVV10": {"on_each_member's_sign": {"agree": 2, "disagree": 0}, "on_each_pair's_order": {"agree": 1, "disagree": 0}, "mean_difference": -0.01, "mean_absolute_difference_as_percent_of_the_mean_size": 3.7, "mean_absolute_difference_in_changes_between_members_as_percent_of_their_mean_size": 25.0}, "RPBE against r²SCAN+rVV10": {"on_each_member's_sign": {"agree": 2, "disagree": 0}, "on_each_pair's_order": {"agree": 1, "disagree": 0}, "mean_difference": -0.345, "mean_absolute_difference_as_percent_of_the_mean_size": 63.9, "mean_absolute_difference_in_changes_between_members_as_percent_of_their_mean_size": 31.2}}}]}